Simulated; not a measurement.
{"material": "amorphous Al₇₈Si₂₂ oxynitride with 8% N", "family": "silicate glasses and oxynitrides", "design": {"base": "Al", "second": "Si", "second_percent": 22, "third": null, "third_percent": 0, "fourth": null, "fourth_percent": 0, "nitrogen": 8}, "nominal_atomic_percent": {"Al": 30.61, "N": 4.86, "O": 55.89, "Si": 8.63}, "method": "One cell of this glass, which learned potentials quenched from the melt and DFT then relaxed. One cell's values scatter about the glass's. Springs kept the hot anions from pairing. So fast a quench leaves more disorder than a real glass has, and the composition may really crystallise or unmix. VASP then calculated the cells in r²SCAN+rVV10 at one k-point, without spin. A cell counts as relaxed if no force is over 0.15 eV/Å. A learned potential proposes how the ions follow a strain or a field, and directions in which it slides are pinned. That can leave one cell's modulus a fifth too high. The moduli are Voigt's averages, an upper bound. Neighbours are counted within 1.32 times the cation's usual distance to its three nearest anions, and their means are over the cations. The mean bond length averages each kind of bond's median. The formation energy is from the elements' crystals and molecules, whose runs had their own cutoff and k-meshes, with no correction. The electrons' responses are plain r²SCAN's. The spectrum is of independent electrons on a finer mesh, with the empty bands raised by HSE06's shift. Tauc's line is fitted where α is 30,000 to 200,000 per cm, and no gap is given where it ends well below the cells' lowest transitions. The index is at 633 nm, from ε∞ in a finite field, with that spectrum's dispersion.", "check_against_measurements": {"summary": "Against measurements on dense films and bulk glasses of oxides and oxynitrides, this method's mean error, and its root-mean-square error in a change, were: density 1% low and 5% (45 cases); Young's modulus 18% low and 21% (29 cases); index 1% high and 3% (34 cases); dielectric constant κ 3% low and 37% (76 cases); Tauc gap 13% low and 23% (31 cases, and 1 with no value). Over amorphous materials of all sorts, they were 1% high and 2% for 50 bond lengths, and 1% high and 13% for 53 coordination numbers. No formation energy or thermal conductivity was compared.", "properties": {"density": {"bar": "met", "least_change_taken_as_resolved": "12%"}, "Young's modulus": {"bar": "missed, with an error in a change of 21% (23% among films), against a bar of 11% and 64% for predicting no change", "least_change_taken_as_resolved": "26%"}, "refractive index": {"bar": "missed, with an error in a change of 4.1% among films, against a bar of 3.5% and 19% for predicting no change", "least_change_taken_as_resolved": "7%"}, "dielectric constant κ": {"bar": "missed, with an error in a change of 37% (45% among films), against a bar of 15% and 90% for predicting no change", "least_change_taken_as_resolved": "57%"}, "Tauc gap": {"bar": "missed, with an error in a change of 23%, against a bar of 9% and 39% for predicting no change", "least_change_taken_as_resolved": "26%"}, "mean bond length": {"bar": "missed, with an error in a change of 2.7% among films, against a bar of 2% and 22% for predicting no change", "least_change_taken_as_resolved": "4%"}, "mean coordination number": {"bar": "missed, with an error in a change of 13% (15% among films), against a bar of 10% and 69% for predicting no change", "least_change_taken_as_resolved": "17%"}}}, "atoms_in_the_cell": {"Al": 31, "N": 5, "O": 55, "Si": 8}, "density_g_per_cm3": 2.866, "youngs_modulus_gpa": 143.605, "mean_coordination": 4.359, "mean_bond_length_angstrom": 1.784, "formation_energy_ev_per_atom": -2.948, "static_dielectric_constant": 6.919, "refractive_index": 1.655, "tauc_gap_ev": 5.357, "bulk_modulus_gpa": 96.982, "shear_modulus_gpa": 57.295, "electronic_dielectric_constant": 2.696, "hse06_gap_between_levels_at_gamma_ev": 4.369, "failures": [], "structure_from_the_learned_potential": {"cubic_cell_side_angstrom": 10.531, "positions_angstrom": {"Al": [[9.974, 9.795, 2.719], [5.604, 4.199, 9.765], [9.581, 3.353, 0.555], [5.818, 1.685, 3.852], [5.332, 6.747, 5.601], [5.544, 9.984, 9.106], [8.23, 8.917, 0.158], [4.494, 1.211, 6.529], [4.053, 8.714, 0.714], [7.751, 1.976, 6.252], [1.631, 2.532, 0.294], [4.287, 1.35, 0.864], [7.709, 8.164, 4.065], [0.759, 7.104, 3.777], [1.547, 5.111, 2.053], [4.883, 9.594, 3.88], [0.52, 6.024, 6.686], [5.91, 6.401, 0.765], [7.982, 7.141, 6.975], [2.979, 3.137, 8.478], [0.744, 7.867, 0.811], [10.227, 8.942, 5.741], [6.324, 3.071, 1.583], [0.073, 0.226, 9.983], [2.109, 10.188, 1.885], [3.882, 7.234, 3.185], [0.8, 5.329, 9.554], [5.815, 3.959, 7.131], [2.963, 0.174, 8.999], [8.684, 2.289, 3.3], [8.803, 6.181, 0.127]], "N": [[8.076, 2.228, 1.47], [9.448, 4.678, 9.573], [5.793, 1.106, 2.099], [0.487, 7.358, 5.494], [4.366, 0.148, 7.901]], "O": [[6.993, 4.18, 8.545], [9.076, 8.607, 7.119], [9.677, 7.752, 10.514], [1.348, 10.207, 8.999], [4.186, 10.366, 10.474], [3.173, 4.334, 2.238], [8.699, 3.224, 7.0], [8.419, 9.946, 1.697], [9.082, 5.737, 7.121], [2.298, 8.689, 0.704], [4.992, 8.316, 9.623], [4.709, 7.306, 1.6], [6.87, 9.486, 8.099], [5.47, 3.356, 3.225], [8.502, 0.62, 6.942], [3.772, 9.493, 2.464], [0.109, 8.102, 2.463], [1.041, 6.376, 8.266], [7.468, 1.73, 4.482], [2.944, 2.388, 6.823], [5.971, 2.291, 6.532], [6.482, 9.183, 3.407], [7.004, 7.554, 5.584], [0.374, 10.195, 1.125], [4.364, 8.091, 4.662], [2.273, 6.668, 2.994], [9.074, 10.026, 9.385], [8.958, 5.007, 1.454], [6.803, 10.256, 0.005], [0.178, 5.476, 3.275], [0.443, 10.529, 5.861], [5.212, 2.722, 0.182], [2.889, 1.836, 9.642], [6.377, 4.72, 0.901], [1.116, 6.119, 0.597], [4.624, 7.091, 7.221], [4.76, 5.828, 3.842], [7.385, 7.293, 0.476], [5.086, 5.92, 9.747], [1.282, 4.439, 6.256], [9.166, 9.168, 4.285], [8.243, 6.616, 3.374], [1.353, 10.214, 3.496], [4.716, 0.657, 4.799], [2.606, 1.378, 1.495], [9.929, 1.082, 3.512], [8.716, 3.927, 3.789], [5.992, 5.156, 6.004], [1.866, 3.952, 9.543], [1.398, 2.221, 4.697], [7.009, 6.908, 8.387], [10.514, 1.965, 10.245], [3.471, 3.775, 4.822], [4.538, 3.849, 8.339], [0.693, 3.611, 1.393]], "Si": [[5.402, 7.08, 8.588], [0.706, 0.786, 4.509], [2.164, 3.281, 5.632], [7.254, 0.585, 1.355], [8.37, 9.903, 7.879], [9.083, 5.3, 3.07], [8.609, 4.421, 8.064], [4.174, 4.362, 3.496]]}}, "structure_relaxed_by_dft": {"cubic_cell_side_angstrom": 10.522, "positions_angstrom": {"Al": [[9.964, 9.785, 2.714], [5.602, 4.189, 9.76], [9.576, 3.35, 0.558], [5.803, 1.682, 3.846], [5.34, 6.736, 5.591], [5.538, 9.967, 9.1], [8.214, 8.906, 0.145], [4.487, 1.208, 6.523], [4.047, 8.699, 0.709], [7.738, 1.979, 6.233], [1.635, 2.528, 0.306], [4.277, 1.351, 0.842], [7.701, 8.17, 4.062], [0.756, 7.097, 3.769], [1.549, 5.108, 2.056], [4.87, 9.586, 3.895], [0.516, 6.03, 6.685], [5.907, 6.389, 0.775], [7.981, 7.137, 6.973], [2.979, 3.137, 8.477], [0.737, 7.863, 0.799], [10.229, 8.938, 5.743], [6.314, 3.062, 1.586], [0.074, 0.228, 9.973], [2.104, 10.174, 1.886], [3.877, 7.245, 3.185], [0.812, 5.332, 9.546], [5.813, 3.958, 7.12], [2.963, 0.17, 8.979], [8.675, 2.29, 3.294], [8.791, 6.176, 0.112]], "N": [[8.072, 2.223, 1.465], [9.453, 4.669, 9.56], [5.784, 1.119, 2.086], [0.499, 7.359, 5.488], [4.37, 0.135, 7.886]], "O": [[6.991, 4.168, 8.539], [9.076, 8.598, 7.115], [9.666, 7.747, 10.49], [1.344, 10.204, 8.982], [4.182, 10.349, 10.461], [3.175, 4.333, 2.233], [8.692, 3.22, 6.986], [8.414, 9.931, 1.691], [9.081, 5.735, 7.108], [2.293, 8.675, 0.704], [4.989, 8.298, 9.62], [4.702, 7.294, 1.599], [6.873, 9.444, 8.116], [5.459, 3.356, 3.23], [8.468, 0.616, 6.931], [3.761, 9.468, 2.478], [0.11, 8.096, 2.454], [1.032, 6.39, 8.265], [7.455, 1.725, 4.47], [2.941, 2.383, 6.821], [5.96, 2.289, 6.524], [6.476, 9.203, 3.42], [7.006, 7.552, 5.582], [0.375, 10.187, 1.123], [4.368, 8.082, 4.672], [2.274, 6.654, 2.998], [9.065, 10.029, 9.378], [8.953, 5.005, 1.442], [6.792, 10.247, 0.001], [0.174, 5.473, 3.266], [0.441, 0.009, 5.865], [5.212, 2.714, 0.17], [2.893, 1.829, 9.64], [6.372, 4.709, 0.908], [1.113, 6.113, 0.601], [4.628, 7.061, 7.214], [4.764, 5.835, 3.84], [7.376, 7.286, 0.481], [5.081, 5.906, 9.749], [1.268, 4.437, 6.267], [9.165, 9.165, 4.286], [8.233, 6.626, 3.362], [1.346, 10.203, 3.497], [4.699, 0.662, 4.792], [2.602, 1.372, 1.496], [9.92, 1.085, 3.506], [8.699, 3.928, 3.784], [6.014, 5.15, 5.987], [1.871, 3.951, 9.545], [1.403, 2.226, 4.689], [7.015, 6.88, 8.388], [10.508, 1.964, 10.239], [3.46, 3.797, 4.827], [4.537, 3.853, 8.328], [0.693, 3.61, 1.398]], "Si": [[5.401, 7.06, 8.589], [0.704, 0.792, 4.506], [2.159, 3.286, 5.636], [7.246, 0.582, 1.355], [8.365, 9.891, 7.874], [9.068, 5.302, 3.06], [8.61, 4.418, 8.055], [4.173, 4.369, 3.498]]}}, "run_times": ["melt and quench on the learned potential PET-MAD-S 1.6 (with VASP's single points, to correct its pressure), 6 runs (99 to 102 atoms): 4,048 to 7,475 s each on 4 vCPUs (AMD EPYC, Intel Xeon).", "r²SCAN+rVV10 relaxation in VASP, 6 runs (99 to 102 atoms): 218 to 941 s each on 16 vCPUs (AMD EPYC, Intel Xeon).", "r²SCAN response to a field in VASP, 4 runs (99 to 102 atoms): 469 to 725 s each on 16 vCPUs (AMD EPYC, Intel Xeon).", "r²SCAN+rVV10 force constants in VASP, 4 runs (99 to 102 atoms): 340 to 889 s each on 16 vCPUs (AMD EPYC, Intel Xeon).", "r²SCAN+rVV10 elastic constants in VASP, 6 runs (99 to 102 atoms): 591 to 1,077 s each on 16 vCPUs (AMD EPYC, Intel Xeon).", "HSE06 levels in VASP, 4 runs (99 to 102 atoms): 75 to 193 s each on 16 vCPUs (AMD EPYC).", "r²SCAN optical spectrum in VASP, 4 runs (99 to 102 atoms): 451 to 586 s each on 16 vCPUs (AMD EPYC, Intel Xeon)."]}